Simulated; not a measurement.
{"formula": "TaVSb4", "space_group": "Cm", "property": "magnetic moments under pressure", "method": {"name": "r²SCAN, from cells of slightly less and more volume with the shape and atoms relaxed, at 0 K", "program": "dft", "known_error": "In our tests of r²SCAN on three strongly magnetic metals, the net moment's fall with pressure was within 12% of the measured one in two of them, but three times too small in YFe₂, and in 29 crystals whose d ln m/d ln V was 1 or more, another meta-GGA found no magnetic order in half, and typically differed by a factor of two in the rest."}, "notes": ["The values leave out spin–orbit coupling."], "caution": "The crystal's structure or ground state is in some doubt; see the notes after the results.", "structure": {"cell": {"a": 10.162, "b": 3.648, "c": 8.219, "beta": 120.67}, "sites": [["Ta", "2a", 0, 0, 0], ["V", "2a", 0.3004, 0, 0.3782], ["Sb", "2a", 0.2957, 0, 0.7192], ["Sb", "2a", 0.5585, 0, 0.3037], ["Sb", "2a", 0.7487, 0, 0.0854], ["Sb", "2a", 0.993, 0, 0.6416]], "relaxed_in": "r²SCAN", "starting_structure": "a calculated one from the Open Quantum Materials Database"}, "values": {"log_moment_slope_with_log_volume": null, "hydrostatic_bulk_modulus_GPa": 89.8}, "ground_state": {"method": "r²SCAN", "program": "dft", "energy_above_hull_meV_per_atom": 52, "magnetic_order": "antiferromagnetic", "kind_of_order_is_decided_in_this_method": false}, "notes_on_the_results": {"notes": ["With 2% less and more volume (steps of 0.02 in ln V), and the shape and atoms relaxed, in the same magnetic order, the pressure changes by +1.96 and −1.63 GPa, which is a bulk modulus of 89.8 GPa. Each 1% of volume changes a by 0.27%, b by 0.42% and c by 0.32%, and the angles too.", "The moments are lost when squeezed, so no slope is given. From the squeezed cell to the stretched one, the integral of the spin density's size is 0.000, 0.131 and 0.221 μB per atom.", "The remaining notes are on the crystal's structure and ground state.", "The magnetic order is undecided, since the lowest states are too close to rank with confidence. Only some starts reach its moments, and DFT often gives such a metal moments that the real one lacks, so this one's may not be real."]}, "run_times": {"this_property": ["r²SCAN relaxation in a fixed cell, 10 runs (12 atoms, 360 k-points, spin-polarised): from 2.1 min (3 steps) to 3.4 min (4 steps) on 16 vCPUs (AMD EPYC), summing to 29 min."]}}